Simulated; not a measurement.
{"formula": "La2ZnMoO6", "space_group": "P-1", "property": "magnetic ordering temperature, exchange couplings and magnons", "method": {"name": "r²SCAN+U (U = 2.7 eV on Mo) fit to collinear orders' energies, with a classical Monte Carlo", "program": "The DFT code and UppASD 6.0.2", "known_error": "On oxides and fluorides with a U it was mostly too low, and came within a quarter of the measured ordering temperature for 7 of 9 in our first test but only 1 of 11 in a second, where it gave 0.1 to 2 times the measured one, and it was far too high for a ferromagnetic iodide."}, "notes": ["These values belong to the calculated collinear order, which may well not be the real one, and another order would have others.", "The couplings are from the energies of collinear orders, with the relaxed crystal held. 26 runs were made, in cells of up to 40 atoms. The k-meshes have 16 to 36 points.", "The model leaves out anisotropy, which can hold a collinear order against a small gain.", "The Curie–Weiss temperature is much rougher than an ordering temperature, and can have the wrong sign where couplings compete.", "A coupling's neighbours are the number of such pairs that an atom of its first site has, on average.", "With the same couplings, quantum spins S would have mean-field and Curie–Weiss temperatures (S + 1)/S times as large as these classical ones.", "With a U the couplings and magnons may still be too strong. Classical spins order too low, which can hide that in the temperature.", "The remaining notes are on the crystal's structure and ground state.", "The gap in r²SCAN+U may be too narrow, but a U on Mo or W can also open a gap in a crystal that is really a metal.", "r²SCAN+U can choose the wrong magnetic order, or give one to a crystal that really has none."], "caution": "Some of these results are doubtful; see the notes after them.", "structure": {"cell": {"a": 5.607, "b": 5.625, "c": 5.632, "alpha": 61.05, "beta": 61.48, "gamma": 60.42}, "sites": [["La", "2i", 0.2479, 0.2626, 0.2338], ["Zn", "1a", 0, 0, 0], ["Mo", "1h", 0.5, 0.5, 0.5], ["O", "2i", 0.1852, 0.3127, 0.8015], ["O", "2i", 0.2531, 0.8403, 0.6439], ["O", "2i", 0.3212, 0.6967, 0.1882]], "relaxed_in": "r²SCAN+U (U = 2.7 eV on Mo)", "starting_structure": "a calculated one from the Alexandria database"}, "values": {"neel_temperature_K": null, "mean_field_temperature_K": null, "curie_weiss_temperature_K": -1.1, "model_keeps_the_order": false, "magnon_bandwidth_meV": null, "mean_spins_with_what_they_induce_μB": {"Mo": 2.0}, "chief_couplings": [{"pair": "Mo–Mo", "distance_Å": 5.61, "neighbours": 2, "spins": "opposed", "J_meV": -0.81}, {"pair": "Mo–Mo", "distance_Å": 5.63, "neighbours": 2, "spins": "opposed", "J_meV": 0.13}, {"pair": "Mo–Mo", "distance_Å": 5.63, "neighbours": 2, "spins": "opposed", "J_meV": 0.04}, {"pair": "Mo–Mo", "distance_Å": 5.65, "neighbours": 2, "spins": "parallel", "J_meV": 0.47}, {"pair": "Mo–Mo", "distance_Å": 5.72, "neighbours": 2, "spins": "parallel", "J_meV": -0.26}, {"pair": "Mo–Mo", "distance_Å": 5.74, "neighbours": 2, "spins": "parallel", "J_meV": 0.35}, {"pair": "Mo–Mo", "distance_Å": 7.95, "neighbours": 2, "spins": "opposed", "J_meV": -0.02}, {"pair": "Mo–Mo", "distance_Å": 8.01, "neighbours": 2, "spins": "opposed", "J_meV": -0.02}, {"pair": "Mo–Mo", "distance_Å": 8.07, "neighbours": 2, "spins": "opposed", "J_meV": -0.02}]}, "ground_state": {"method": "r²SCAN+U", "program": "dft", "energy_above_hull_meV_per_atom": 27, "magnetic_order": "antiferromagnetic"}, "notes_on_the_results": {"notes": ["They are fitted to E = −Σ J e·e over pairs of unit vectors, so a positive J favours parallel spins. There are 9 couplings, out to 8.1 Å, which take in those of longer bonds. The fit misses the energies by 0.02 meV per spin, where those energies span 3.4 meV per spin. With only 7 of the couplings it misses by 0.03, so the others may be standing in for something else, and the results are rough.", "All of one atom's couplings add up to: Mo +2.52 meV. In such a sum each counts as positive where it favours this order. In the model, parallel spins lie 1.4 meV per spin above this order, with the structure held.", "Cooled in UppASD, the model ends in a spiral or canted state, 0.04 meV per spin below this order. That gain is 2.8% of the cooled state's energy. In that state the Mo–Mo pairs at 5.65 Å that are parallel in this order have a mean cosine of +0.71, and the Mo–Mo pairs at 5.72 Å that are parallel in this order have a mean cosine of 0.00.", "In a classical Monte Carlo (UppASD) the cooled state orders at 5.2 K, against 9.9 K in mean field. Since that state isn't the collinear order that was calculated, neither of its temperatures is given as a value."]}, "run_times": {"this_property": ["r²SCAN+U single point, 26 runs (spin-polarised): from 8 s (20 atoms, 32 k-points) to 32 s (40 atoms, 3×3×3 k-mesh) on 16 vCPUs (AMD EPYC), summing to 6.6 min.", "UppASD, classical Heisenberg Monte Carlo temperature scan with the model's ground state (2 spins and 18 couplings per cell, supercells of some thousands of spins): 52 s on 16 vCPUs (AMD EPYC).", "Together these used 2.0 vCPU-hours."]}}